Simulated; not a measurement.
{"material": "amorphous Zn₀.₈Al₀.₂O₁.₁ on GaSb", "family": "amorphous insulators on silicon, germanium and other cubic channels", "design": {"channel": "GaSb", "host": "Zn", "guest": "Al", "share": 0.2, "nitrogen": 0}, "what": "one periodic stack of amorphous Zn₀.₈Al₀.₂O₁.₁ and GaSb(001), with two interfaces", "formula": "Al20Ga48Zn80O122Sb40", "method": "A stack is periodic, with two abrupt interfaces on GaSb(001), and has no native oxide, interlayer, hydrogen or fixed charge. Both of the channel's faces end in Ga. The insulator has just enough extra anions to take the electrons of the faces' cut bonds. The insulator was melted and quenched between the faces by the learned potential PET-MAD, with every mass set to 25 u, under restraints that keep the channel whole, its back bonds free of anions, the anions apart and the film unpolarised. Then r²SCAN relaxed it for up to about eight steps at one k-point, with the channel's inner planes held, and lined up the two sides by the potentials at their atoms. The insulator's edges are medians over 6 cells of the glass alone, which PET-MAD quenched and r²SCAN relaxed. They are from PBE0 with 1/ε∞ of exact exchange, in one snapshot of PET-MAD's zero-point and 300 K vibrations. The channel's edges are HSE06's at r²SCAN's lattice, with the valence edge raised as spin–orbit coupling raises r²SCAN's. The code is our DFT code, but for the channel's lattice and spin–orbit shift and the glass's ε∞, which are VASP's.", "check_against_measurements": {"summary": "This method failed its check, against internal photoemission from one group on 12 channels and photoemission from seven groups on silicon. Between channels, a change in the insulator's conduction edge over the channel's valence edge was 0.68 eV off (root mean square), where 0.5 was allowed and predicting no change gives 0.70. A change of insulator was 0.69 eV off for electrons, against 0.64, and 0.87 for holes, against 0.92. Without silica, both were about twice as far off as predicting no change. Against internal photoemission, the conduction edges of insulators other than silica lay 0.5 eV too low on silicon, on average, and 0.5 eV too high on germanium. Barriers for holes were 0.7 eV too high on average, and Al₂O₃'s and HfO₂'s on silicon 0.9 to 2.3 eV too high. Nine of the alloy channels weren't compared, SiGe among them. The channel's gap, which the barrier for electrons subtracts, is unchecked, as are the density, the permittivity and the bonds.", "properties": {}}, "caveats": ["The potential feels no long-range field, and it sets where the ions near the interface end up, and so the interface's dipole. Melting eight pairs again in r²SCAN moved their mean barriers by up to 0.7 eV, and the standard errors leave that out.", "A stack has a gap if r²SCAN gives it over 0.3 eV at its one k-point. The others are averaged in, and the mean is unsound if they are the majority.", "By our own rule, a cell is partly crystallised if its cations' strongest Bragg peak is over half a perfect crystal's. Glassy ones have 0.15 to 0.4 of it, and some lie between.", "The hybrid's gaps of these glasses can miss those of real films by about 2 eV either way. Silica's is 9.9 eV against a measured 8.9 (Afanas'ev and Stesmans, 2000)."], "this_stack": {"electron_barrier_ev": 0.216, "hole_barrier_ev": 3.189, "r2scan_gap_at_one_k_point_ev": 0.761}, "mean_of_all_stacks": {"electron_barrier_ev": 0.014, "hole_barrier_ev": 3.392, "percent_with_a_gap": 80.0}, "partly_crystallised": false, "strongest_bragg_peak_of_the_cations": 0.178, "mean_atom_of_the_channel_faces": {"bonds_to_insulator_anions": 2.062, "bonds_to_insulator_cations": 0.25, "bonds_along_the_face": 0.0, "share_with_under_four_bonds": 0.0}, "largest_force_left_ev_angstrom": 0.205, "quench_ps": 15.6, "structure_from_learned_potential": {"lattice_angstrom": [[12.272, 0.0, 0.0], [0.0, 12.272, 0.0], [0.0, 0.0, 36.194]], "sites_fractional": [["Ga", 0.9784, 0.9801, 0.4242], ["Ga", 0.2659, 0.2868, 0.4122], ["Ga", 0.9309, 0.4932, 0.4342], ["Ga", 0.2808, 0.7829, 0.4278], ["Ga", 0.4825, 0.988, 0.423], ["Ga", 0.7682, 0.2602, 0.4175], ["Ga", 0.4555, 0.4989, 0.4297], ["Ga", 0.7573, 0.781, 0.4215], ["Sb", 0.1056, 0.3965, 0.384], ["Sb", 0.3778, 0.1297, 0.3799], ["Sb", 0.126, 0.8734, 0.3846], ["Sb", 0.3683, 0.6326, 0.3818], ["Sb", 0.6136, 0.3826, 0.3867], ["Sb", 0.8813, 0.1217, 0.3782], ["Sb", 0.6173, 0.8801, 0.3787], ["Sb", 0.8635, 0.6293, 0.3831], ["Ga", 0.0056, 0.2551, 0.3392], ["Ga", 0.2483, 0.9998, 0.3403], ["Ga", 0.003, 0.749, 0.3408], ["Ga", 0.2443, 0.5017, 0.34], ["Ga", 0.5048, 0.2539, 0.3396], ["Ga", 0.7495, 0.001, 0.3381], ["Ga", 0.4991, 0.7475, 0.3384], ["Ga", 0.7433, 0.4961, 0.3407], ["Sb", 0.125, 0.125, 0.2967], ["Sb", 0.375, 0.375, 0.2967], ["Sb", 0.125, 0.625, 0.2967], ["Sb", 0.375, 0.875, 0.2967], ["Sb", 0.625, 0.125, 0.2967], ["Sb", 0.875, 0.375, 0.2967], ["Sb", 0.625, 0.625, 0.2967], ["Sb", 0.875, 0.875, 0.2967], ["Ga", 0.0, 0.0, 0.2543], ["Ga", 0.25, 0.25, 0.2543], ["Ga", 0.0, 0.5, 0.2543], ["Ga", 0.25, 0.75, 0.2543], ["Ga", 0.5, 0.0, 0.2543], ["Ga", 0.75, 0.25, 0.2543], ["Ga", 0.5, 0.5, 0.2543], ["Ga", 0.75, 0.75, 0.2543], ["Sb", 0.125, 0.375, 0.2119], ["Sb", 0.375, 0.125, 0.2119], ["Sb", 0.125, 0.875, 0.2119], ["Sb", 0.375, 0.625, 0.2119], ["Sb", 0.625, 0.375, 0.2119], ["Sb", 0.875, 0.125, 0.2119], ["Sb", 0.625, 0.875, 0.2119], ["Sb", 0.875, 0.625, 0.2119], ["Ga", 0.0, 0.25, 0.1695], ["Ga", 0.25, 0.0, 0.1695], ["Ga", 0.0, 0.75, 0.1695], ["Ga", 0.25, 0.5, 0.1695], ["Ga", 0.5, 0.25, 0.1695], ["Ga", 0.75, 0.0, 0.1695], ["Ga", 0.5, 0.75, 0.1695], ["Ga", 0.75, 0.5, 0.1695], ["Sb", 0.125, 0.125, 0.1271], ["Sb", 0.375, 0.375, 0.1271], ["Sb", 0.125, 0.625, 0.1271], ["Sb", 0.375, 0.875, 0.1271], ["Sb", 0.625, 0.125, 0.1271], ["Sb", 0.875, 0.375, 0.1271], ["Sb", 0.625, 0.625, 0.1271], ["Sb", 0.875, 0.875, 0.1271], ["Ga", 0.0022, 0.9996, 0.0841], ["Ga", 0.2565, 0.247, 0.0825], ["Ga", 0.0018, 0.4999, 0.0818], ["Ga", 0.2483, 0.7511, 0.0844], ["Ga", 0.499, 0.0017, 0.0843], ["Ga", 0.7554, 0.2469, 0.0873], ["Ga", 0.4972, 0.5036, 0.0842], ["Ga", 0.7466, 0.7512, 0.0823], ["Sb", 0.1386, 0.3822, 0.0386], ["Sb", 0.3683, 0.1102, 0.0411], ["Sb", 0.1229, 0.8724, 0.0397], ["Sb", 0.3716, 0.6317, 0.0401], ["Sb", 0.6317, 0.3721, 0.0475], ["Sb", 0.8832, 0.134, 0.0431], ["Sb", 0.6219, 0.8794, 0.0391], ["Sb", 0.8691, 0.6236, 0.0388], ["Ga", 0.9879, 0.2778, 0.9994], ["Ga", 0.2385, 0.9691, 0.986], ["Ga", 0.0148, 0.7287, 0.9956], ["Ga", 0.235, 0.5369, 0.9919], ["Ga", 0.531, 0.2195, 0.0109], ["Ga", 0.7439, 0.0252, 0.0023], ["Ga", 0.4603, 0.7869, 0.9981], ["Ga", 0.7659, 0.4629, 0.0], ["Zn", 0.8723, 0.7213, 0.9118], ["O", 0.6253, 0.1987, 0.5264], ["Al", 0.288, 0.5599, 0.5806], ["Zn", 0.9225, 0.7761, 0.7542], ["O", 0.2652, 0.7514, 0.4779], ["Al", 0.0316, 0.4248, 0.7839], ["Zn", 0.2825, 0.0769, 0.5467], ["Zn", 0.5944, 0.5037, 0.8622], ["Al", 0.8572, 0.3519, 0.8532], ["Zn", 0.4646, 0.6868, 0.7067], ["O", 0.036, 0.7169, 0.7201], ["O", 0.8288, 0.9893, 0.962], ["Zn", 0.3433, 0.4277, 0.9102], ["Zn", 0.3385, 0.3045, 0.4842], ["O", 0.4568, 0.5186, 0.698], ["Zn", 0.9291, 0.6594, 0.6827], ["O", 0.6973, 0.9057, 0.6522], ["Zn", 0.2184, 0.4968, 0.8197], ["Zn", 0.1576, 0.138, 0.9312], ["Zn", 0.9876, 0.5293, 0.8896], ["Zn", 0.9723, 0.9409, 0.9623], ["O", 0.5066, 0.4598, 0.909], ["O", 0.3521, 0.8729, 0.9742], ["O", 0.648, 0.8943, 0.7377], ["O", 0.008, 0.2534, 0.4921], ["O", 0.012, 0.3016, 0.5919], ["O", 0.1885, 0.0741, 0.6015], ["Zn", 0.3725, 0.7906, 0.9258], ["O", 0.3536, 0.6014, 0.6239], ["Zn", 0.8157, 0.4267, 0.6924], ["O", 0.9881, 0.3893, 0.7395], ["O", 0.3622, 0.7451, 0.8074], ["Zn", 0.6696, 0.4462, 0.7821], ["O", 0.7547, 0.3139, 0.602], ["O", 0.476, 0.5817, 0.4709], ["Zn", 0.3531, 0.0124, 0.9151], ["Zn", 0.0794, 0.9012, 0.7985], ["Al", 0.5318, 0.9739, 0.7294], ["Zn", 0.428, 0.8725, 0.8339], ["O", 0.6385, 0.1282, 0.989], ["Zn", 0.4639, 0.5111, 0.6389], ["Zn", 0.8787, 0.3828, 0.5814], ["O", 0.039, 0.9128, 0.674], ["O", 0.3478, 0.9962, 0.8144], ["Zn", 0.5743, 0.3607, 0.5317], ["O", 0.6853, 0.4715, 0.7187], ["Al", 0.5438, 0.2321, 0.759], ["O", 0.0746, 0.2338, 0.8789], ["O", 0.0833, 0.5638, 0.7839], ["O", 0.863, 0.3616, 0.4424], ["Al", 0.2218, 0.0357, 0.839], ["O", 0.275, 0.2987, 0.6039], ["O", 0.2248, 0.2257, 0.4574], ["O", 0.5701, 0.0056, 0.463], ["O", 0.0878, 0.4568, 0.9205], ["O", 0.5415, 0.4917, 0.8128], ["Al", 0.8362, 0.9788, 0.549], ["O", 0.7061, 0.7517, 0.4705], ["O", 0.8472, 0.2746, 0.6805], ["O", 0.8112, 0.8643, 0.5808], ["Zn", 0.621, 0.139, 0.9373], ["O", 0.4384, 0.8936, 0.8874], ["O", 0.2674, 0.2884, 0.919], ["O", 0.791, 0.9792, 0.8036], ["Zn", 0.6047, 0.7971, 0.776], ["O", 0.573, 0.1085, 0.8394], ["O", 0.8706, 0.8782, 0.437], ["Zn", 0.4523, 0.6103, 0.7904], ["Zn", 0.4847, 0.1636, 0.6739], ["Zn", 0.1259, 0.9072, 0.8978], ["O", 0.5538, 0.6705, 0.7515], ["O", 0.231, 0.1425, 0.7463], ["Zn", 0.7411, 0.2042, 0.5631], ["Al", 0.2926, 0.1619, 0.6173], ["O", 0.6935, 0.0494, 0.899], ["Zn", 0.7583, 0.8759, 0.6992], ["Zn", 0.8229, 0.9713, 0.9079], ["O", 0.4839, 0.7796, 0.6651], ["O", 0.1503, 0.3581, 0.799], ["Zn", 0.3504, 0.7661, 0.6363], ["Zn", 0.2154, 0.9166, 0.5859], ["O", 0.5669, 0.9148, 0.6011], ["Zn", 0.0576, 0.9814, 0.5166], ["Zn", 0.6412, 0.0132, 0.8034], ["Zn", 0.1052, 0.8618, 0.7191], ["O", 0.2063, 0.8775, 0.7596], ["Zn", 0.3857, 0.6647, 0.5048], ["Al", 0.0725, 0.8133, 0.641], ["Zn", 0.8764, 0.8912, 0.8388], ["O", 0.1919, 0.5198, 0.6997], ["Al", 0.5829, 0.3697, 0.9373], ["Zn", 0.2065, 0.5985, 0.6542], ["O", 0.912, 0.1631, 0.7668], ["Zn", 0.1927, 0.6093, 0.9122], ["O", 0.4219, 0.2793, 0.5241], ["O", 0.7944, 0.827, 0.8823], ["O", 0.5838, 0.4218, 0.6502], ["Al", 0.3261, 0.7976, 0.7621], ["Zn", 0.3071, 0.0149, 0.7613], ["Zn", 0.609, 0.6342, 0.4953], ["O", 0.9761, 0.7092, 0.6332], ["Zn", 0.0299, 0.215, 0.5475], ["O", 0.9231, 0.6345, 0.8602], ["O", 0.1646, 0.6108, 0.855], ["Zn", 0.2453, 0.7483, 0.8497], ["O", 0.116, 0.9718, 0.9502], ["O", 0.3155, 0.4161, 0.8558], ["Al", 0.6236, 0.3125, 0.6207], ["O", 0.4931, 0.7251, 0.9527], ["O", 0.5123, 0.0042, 0.6826], ["O", 0.104, 0.6129, 0.9792], ["O", 0.0533, 0.0422, 0.4636], ["Zn", 0.3818, 0.2138, 0.9432], ["Zn", 0.7815, 0.462, 0.9149], ["Zn", 0.4953, 0.1268, 0.5406], ["O", 0.737, 0.9657, 0.5116], ["Al", 0.7099, 0.9361, 0.6045], ["O", 0.9614, 0.7908, 0.8056], ["O", 0.5875, 0.8584, 0.8238], ["Zn", 0.2237, 0.284, 0.8664], ["O", 0.3634, 0.3813, 0.4385], ["Zn", 0.9897, 0.5118, 0.9642], ["Al", 0.0351, 0.3208, 0.9149], ["Al", 0.5637, 0.4187, 0.6989], ["O", 0.6609, 0.2787, 0.9117], ["O", 0.0524, 0.6926, 0.5517], ["O", 0.8303, 0.0259, 0.7017], ["Zn", 0.4674, 0.869, 0.5616], ["O", 0.8277, 0.3197, 0.5285], ["O", 0.3581, 0.4538, 0.5626], ["O", 0.9265, 0.4174, 0.8174], ["O", 0.3501, 0.8594, 0.5958], ["Zn", 0.7981, 0.4795, 0.5209], ["O", 0.7457, 0.4454, 0.8594], ["O", 0.5294, 0.3301, 0.585], ["Zn", 0.4279, 0.1424, 0.8263], ["O", 0.4956, 0.2989, 0.9675], ["O", 0.9634, 0.7857, 0.9517], ["Al", 0.9663, 0.0326, 0.6831], ["Zn", 0.8268, 0.562, 0.828], ["O", 0.4756, 0.1123, 0.9151], ["Al", 0.8719, 0.2797, 0.4845], ["Zn", 0.0379, 0.6626, 0.8241], ["O", 0.7498, 0.0576, 0.5814], ["Zn", 0.1946, 0.1905, 0.6929], ["Zn", 0.2522, 0.2504, 0.7846], ["O", 0.4281, 0.2613, 0.7869], ["Zn", 0.7097, 0.6275, 0.7364], ["O", 0.6476, 0.4945, 0.5169], ["O", 0.159, 0.1398, 0.5242], ["O", 0.2762, 0.1763, 0.833], ["O", 0.8962, 0.3948, 0.9837], ["O", 0.3695, 0.9024, 0.4408], ["Zn", 0.6011, 0.8784, 0.4935], ["O", 0.3374, 0.5018, 0.7809], ["O", 0.291, 0.6606, 0.5469], ["O", 0.8792, 0.5768, 0.9318], ["O", 0.8141, 0.7325, 0.7157], ["O", 0.9929, 0.9399, 0.7507], ["Zn", 0.9815, 0.6013, 0.5206], ["Zn", 0.3269, 0.5116, 0.7288], ["Zn", 0.5524, 0.6048, 0.9299], ["Zn", 0.6756, 0.0979, 0.4877], ["Zn", 0.951, 0.8001, 0.5726], ["Zn", 0.4162, 0.3943, 0.8152], ["O", 0.0655, 0.8863, 0.599], ["O", 0.6767, 0.4687, 0.9565], ["O", 0.1074, 0.3086, 0.6645], ["Zn", 0.0579, 0.4343, 0.6935], ["O", 0.9341, 0.0956, 0.6403], ["O", 0.3274, 0.1608, 0.6643], ["Al", 0.5502, 0.9001, 0.6504], ["O", 0.9551, 0.0704, 0.5524], ["O", 0.4133, 0.9948, 0.5274], ["Zn", 0.1445, 0.3713, 0.6149], ["Zn", 0.9932, 0.1187, 0.854], ["O", 0.8296, 0.214, 0.8444], ["O", 0.5553, 0.0881, 0.7582], ["O", 0.2319, 0.7645, 0.9049], ["O", 0.6211, 0.1925, 0.648], ["Zn", 0.0277, 0.0457, 0.6013], ["Zn", 0.6552, 0.7778, 0.8646], ["O", 0.0946, 0.0643, 0.8136], ["O", 0.1709, 0.8853, 0.8429], ["O", 0.9589, 0.9802, 0.8779], ["O", 0.9359, 0.8809, 0.5234], ["Zn", 0.9684, 0.2511, 0.6434], ["Zn", 0.7924, 0.2165, 0.7921], ["Zn", 0.8515, 0.0139, 0.7568], ["O", 0.9304, 0.507, 0.671], ["Zn", 0.8296, 0.8492, 0.488], ["O", 0.5241, 0.2886, 0.7146], ["Zn", 0.76, 0.1418, 0.6663], ["O", 0.7785, 0.1888, 0.4632], ["O", 0.157, 0.5301, 0.6053], ["O", 0.42, 0.9003, 0.7478], ["Zn", 0.6894, 0.1853, 0.8689], ["O", 0.9036, 0.5269, 0.5633], ["Zn", 0.1474, 0.625, 0.7391], ["O", 0.1976, 0.9134, 0.5288], ["O", 0.0477, 0.1292, 0.7067], ["O", 0.3915, 0.1514, 0.5814], ["O", 0.5131, 0.7719, 0.5188], ["O", 0.7526, 0.5773, 0.7844], ["O", 0.2877, 0.091, 0.9602], ["Zn", 0.1803, 0.7549, 0.5284], ["Al", 0.1133, 0.1663, 0.4789], ["O", 0.3142, 0.6868, 0.7323], ["Zn", 0.3319, 0.9031, 0.4938], ["O", 0.0404, 0.234, 0.9536], ["O", 0.9111, 0.5372, 0.4826], ["Zn", 0.0084, 0.5921, 0.5987], ["Zn", 0.9396, 0.2477, 0.7234], ["Zn", 0.5523, 0.0032, 0.8828], ["O", 0.198, 0.7555, 0.653], ["O", 0.9074, 0.3674, 0.8979], ["O", 0.6634, 0.29, 0.779], ["Al", 0.3874, 0.3173, 0.5722], ["O", 0.625, 0.6424, 0.8844], ["O", 0.2184, 0.0422, 0.8884], ["O", 0.2956, 0.5392, 0.9451], ["Zn", 0.0686, 0.0986, 0.7612]]}, "structure_after_r2scan": {"lattice_angstrom": [[12.272, 0.0, 0.0], [0.0, 12.272, 0.0], [0.0, 0.0, 36.194]], "sites_fractional": [["Ga", 0.9828, 0.9814, 0.4238], ["Ga", 0.2739, 0.2891, 0.4223], ["Ga", 0.9483, 0.4825, 0.4305], ["Ga", 0.2831, 0.7808, 0.4266], ["Ga", 0.4844, 0.9881, 0.4242], ["Ga", 0.77, 0.259, 0.4155], ["Ga", 0.4611, 0.4954, 0.4289], ["Ga", 0.7631, 0.7796, 0.4198], ["Sb", 0.1151, 0.3892, 0.3864], ["Sb", 0.3763, 0.1343, 0.3838], ["Sb", 0.1277, 0.8724, 0.3844], ["Sb", 0.371, 0.631, 0.3816], ["Sb", 0.6148, 0.3811, 0.3867], ["Sb", 0.883, 0.1204, 0.3776], ["Sb", 0.6183, 0.8806, 0.3792], ["Sb", 0.8677, 0.6258, 0.383], ["Ga", 0.0072, 0.2556, 0.3394], ["Ga", 0.2501, 0.0026, 0.3412], ["Ga", 0.003, 0.7486, 0.3406], ["Ga", 0.2449, 0.5022, 0.3402], ["Ga", 0.5025, 0.2523, 0.34], ["Ga", 0.7493, 0.0004, 0.3377], ["Ga", 0.5001, 0.748, 0.3383], ["Ga", 0.7438, 0.4974, 0.3405], ["Sb", 0.125, 0.125, 0.2967], ["Sb", 0.375, 0.375, 0.2967], ["Sb", 0.125, 0.625, 0.2967], ["Sb", 0.375, 0.875, 0.2967], ["Sb", 0.625, 0.125, 0.2967], ["Sb", 0.875, 0.375, 0.2967], ["Sb", 0.625, 0.625, 0.2967], ["Sb", 0.875, 0.875, 0.2967], ["Ga", 0.0, 0.0, 0.2543], ["Ga", 0.25, 0.25, 0.2543], ["Ga", 0.0, 0.5, 0.2543], ["Ga", 0.25, 0.75, 0.2543], ["Ga", 0.5, 0.0, 0.2543], ["Ga", 0.75, 0.25, 0.2543], ["Ga", 0.5, 0.5, 0.2543], ["Ga", 0.75, 0.75, 0.2543], ["Sb", 0.125, 0.375, 0.2119], ["Sb", 0.375, 0.125, 0.2119], ["Sb", 0.125, 0.875, 0.2119], ["Sb", 0.375, 0.625, 0.2119], ["Sb", 0.625, 0.375, 0.2119], ["Sb", 0.875, 0.125, 0.2119], ["Sb", 0.625, 0.875, 0.2119], ["Sb", 0.875, 0.625, 0.2119], ["Ga", 0.0, 0.25, 0.1695], ["Ga", 0.25, 0.0, 0.1695], ["Ga", 0.0, 0.75, 0.1695], ["Ga", 0.25, 0.5, 0.1695], ["Ga", 0.5, 0.25, 0.1695], ["Ga", 0.75, 0.0, 0.1695], ["Ga", 0.5, 0.75, 0.1695], ["Ga", 0.75, 0.5, 0.1695], ["Sb", 0.125, 0.125, 0.1271], ["Sb", 0.375, 0.375, 0.1271], ["Sb", 0.125, 0.625, 0.1271], ["Sb", 0.375, 0.875, 0.1271], ["Sb", 0.625, 0.125, 0.1271], ["Sb", 0.875, 0.375, 0.1271], ["Sb", 0.625, 0.625, 0.1271], ["Sb", 0.875, 0.875, 0.1271], ["Ga", 0.0042, 0.9973, 0.084], ["Ga", 0.2572, 0.245, 0.0827], ["Ga", 0.0032, 0.4978, 0.0818], ["Ga", 0.249, 0.7487, 0.0842], ["Ga", 0.5014, 0.9987, 0.0847], ["Ga", 0.7562, 0.2458, 0.0876], ["Ga", 0.4964, 0.5047, 0.0839], ["Ga", 0.7464, 0.7494, 0.0825], ["Sb", 0.1375, 0.3775, 0.0382], ["Sb", 0.3672, 0.1036, 0.0417], ["Sb", 0.1171, 0.862, 0.0387], ["Sb", 0.3691, 0.6302, 0.0386], ["Sb", 0.6285, 0.3683, 0.0478], ["Sb", 0.8837, 0.1303, 0.0438], ["Sb", 0.6214, 0.8756, 0.0388], ["Sb", 0.8659, 0.6177, 0.0388], ["Ga", 0.9863, 0.27, 0.9998], ["Ga", 0.2355, 0.9585, 0.9876], ["Ga", 0.0081, 0.7158, 0.9938], ["Ga", 0.2324, 0.5287, 0.9912], ["Ga", 0.5316, 0.2109, 0.0124], ["Ga", 0.7485, 0.0176, 0.0033], ["Ga", 0.4633, 0.7827, 0.9963], ["Ga", 0.7646, 0.4568, 0.0007], ["Zn", 0.8611, 0.7008, 0.9092], ["O", 0.6368, 0.1788, 0.5287], ["Al", 0.2764, 0.5268, 0.5744], ["Zn", 0.9235, 0.7524, 0.7549], ["O", 0.2692, 0.7454, 0.4768], ["Al", 0.0325, 0.4049, 0.7835], ["Zn", 0.2789, 0.0644, 0.5476], ["Zn", 0.5932, 0.4902, 0.862], ["Al", 0.8569, 0.3359, 0.851], ["Zn", 0.4599, 0.6573, 0.7031], ["O", 0.0359, 0.6957, 0.7202], ["O", 0.8295, 0.9753, 0.9626], ["Zn", 0.3486, 0.4168, 0.9099], ["Zn", 0.3347, 0.3491, 0.4976], ["O", 0.4522, 0.4872, 0.6935], ["Zn", 0.9286, 0.6355, 0.6831], ["O", 0.6965, 0.8626, 0.6516], ["Zn", 0.2188, 0.4768, 0.8184], ["Zn", 0.1494, 0.1114, 0.9284], ["Zn", 0.9796, 0.508, 0.8891], ["Zn", 0.9706, 0.9213, 0.9579], ["O", 0.5075, 0.446, 0.9087], ["O", 0.358, 0.8728, 0.9685], ["O", 0.6481, 0.8704, 0.7373], ["O", 0.0022, 0.2448, 0.4948], ["O", 0.9972, 0.2881, 0.5915], ["O", 0.1969, 0.057, 0.6011], ["Zn", 0.3923, 0.7619, 0.9221], ["O", 0.354, 0.5586, 0.6166], ["Zn", 0.7966, 0.4023, 0.6881], ["O", 0.9953, 0.3637, 0.7394], ["O", 0.3646, 0.7208, 0.8056], ["Zn", 0.6729, 0.4181, 0.7833], ["O", 0.7405, 0.2965, 0.5968], ["O", 0.4846, 0.5828, 0.4686], ["Zn", 0.3596, 0.9883, 0.9258], ["Zn", 0.0739, 0.8815, 0.8011], ["Al", 0.5312, 0.9483, 0.7284], ["Zn", 0.4331, 0.85, 0.8313], ["O", 0.6416, 0.1216, 0.9915], ["Zn", 0.465, 0.4641, 0.6351], ["Zn", 0.864, 0.3671, 0.5742], ["O", 0.0461, 0.8894, 0.6741], ["O", 0.349, 0.9739, 0.8145], ["Zn", 0.61, 0.3421, 0.5227], ["O", 0.682, 0.4452, 0.7244], ["Al", 0.5449, 0.2081, 0.759], ["O", 0.0841, 0.2022, 0.8835], ["O", 0.0849, 0.5441, 0.7828], ["O", 0.8685, 0.357, 0.44], ["Al", 0.2254, 0.0115, 0.8407], ["O", 0.2791, 0.2912, 0.6079], ["O", 0.2291, 0.241, 0.468], ["O", 0.5695, 0.003, 0.4656], ["O", 0.0876, 0.4425, 0.9199], ["O", 0.541, 0.4686, 0.8128], ["Al", 0.8408, 0.956, 0.5501], ["O", 0.7122, 0.7483, 0.4692], ["O", 0.841, 0.2499, 0.6797], ["O", 0.815, 0.8321, 0.5784], ["Zn", 0.6208, 0.1283, 0.9401], ["O", 0.473, 0.8539, 0.8841], ["O", 0.2709, 0.282, 0.9193], ["O", 0.7857, 0.9843, 0.8023], ["Zn", 0.6061, 0.7655, 0.7739], ["O", 0.5722, 0.0913, 0.8404], ["O", 0.8742, 0.8785, 0.4362], ["Zn", 0.4535, 0.5827, 0.7875], ["Zn", 0.4862, 0.1383, 0.6736], ["Zn", 0.1578, 0.8721, 0.9009], ["O", 0.5499, 0.6445, 0.748], ["O", 0.2286, 0.1196, 0.7469], ["Zn", 0.7247, 0.162, 0.5716], ["Al", 0.2961, 0.1514, 0.6174], ["O", 0.688, 0.04, 0.9017], ["Zn", 0.7576, 0.8479, 0.6991], ["Zn", 0.8134, 0.9543, 0.9085], ["O", 0.4792, 0.7495, 0.6619], ["O", 0.1486, 0.3366, 0.8006], ["Zn", 0.355, 0.7256, 0.6287], ["Zn", 0.219, 0.896, 0.5858], ["O", 0.5695, 0.8872, 0.6004], ["Zn", 0.0608, 0.9722, 0.515], ["Zn", 0.6304, 0.9906, 0.8026], ["Zn", 0.104, 0.842, 0.7206], ["O", 0.2051, 0.8524, 0.761], ["Zn", 0.3906, 0.6597, 0.5017], ["Al", 0.0782, 0.7879, 0.6409], ["Zn", 0.8631, 0.8792, 0.8384], ["O", 0.189, 0.4958, 0.697], ["Al", 0.5791, 0.3572, 0.9381], ["Zn", 0.2099, 0.5667, 0.6501], ["O", 0.9124, 0.1418, 0.7657], ["Zn", 0.194, 0.583, 0.9089], ["O", 0.4547, 0.2825, 0.5251], ["O", 0.7804, 0.8126, 0.8821], ["O", 0.6192, 0.4063, 0.6557], ["Al", 0.3256, 0.7731, 0.7604], ["Zn", 0.305, 0.9914, 0.7616], ["Zn", 0.6144, 0.6323, 0.4936], ["O", 0.9792, 0.6857, 0.6342], ["Zn", 0.0191, 0.199, 0.5484], ["O", 0.9221, 0.6191, 0.8605], ["O", 0.1632, 0.5913, 0.8534], ["Zn", 0.2489, 0.7242, 0.8463], ["O", 0.1176, 0.9474, 0.948], ["O", 0.3172, 0.4, 0.8549], ["Al", 0.622, 0.3001, 0.6233], ["O", 0.5045, 0.7093, 0.9539], ["O", 0.5169, 0.977, 0.6811], ["O", 0.0996, 0.6007, 0.9789], ["O", 0.0602, 0.042, 0.4635], ["Zn", 0.3747, 0.1998, 0.9454], ["Zn", 0.7811, 0.4267, 0.9162], ["Zn", 0.4908, 0.1226, 0.5323], ["O", 0.744, 0.9545, 0.5122], ["Al", 0.7134, 0.896, 0.6046], ["O", 0.9527, 0.7733, 0.8067], ["O", 0.5908, 0.8379, 0.8192], ["Zn", 0.2319, 0.2648, 0.8677], ["O", 0.3653, 0.3903, 0.446], ["Zn", 0.9867, 0.5001, 0.963], ["Al", 0.0405, 0.3033, 0.9153], ["Al", 0.5653, 0.3962, 0.7005], ["O", 0.6664, 0.2698, 0.9138], ["O", 0.0641, 0.6749, 0.5516], ["O", 0.8309, 0.9997, 0.6989], ["Zn", 0.471, 0.8585, 0.5595], ["O", 0.8123, 0.3287, 0.5227], ["O", 0.3087, 0.4088, 0.5488], ["O", 0.9275, 0.4043, 0.8168], ["O", 0.3526, 0.8333, 0.5922], ["Zn", 0.807, 0.4878, 0.5139], ["O", 0.7451, 0.4258, 0.8596], ["O", 0.5014, 0.3445, 0.6], ["Zn", 0.4276, 0.1219, 0.8257], ["O", 0.4935, 0.2841, 0.9678], ["O", 0.9578, 0.7658, 0.9487], ["Al", 0.9695, 0.0092, 0.6814], ["Zn", 0.818, 0.5515, 0.8301], ["O", 0.4742, 0.0914, 0.9201], ["Al", 0.8701, 0.2781, 0.4825], ["Zn", 0.0339, 0.6422, 0.823], ["O", 0.7561, 0.0224, 0.5864], ["Zn", 0.1919, 0.166, 0.6924], ["Zn", 0.2484, 0.2268, 0.7857], ["O", 0.428, 0.2381, 0.7865], ["Zn", 0.7109, 0.601, 0.7371], ["O", 0.6544, 0.4921, 0.5144], ["O", 0.1518, 0.1254, 0.5268], ["O", 0.2764, 0.154, 0.8344], ["O", 0.8917, 0.3848, 0.9836], ["O", 0.3703, 0.9007, 0.4406], ["Zn", 0.6076, 0.87, 0.4918], ["O", 0.337, 0.4757, 0.7783], ["O", 0.2942, 0.6322, 0.5428], ["O", 0.8706, 0.5545, 0.9304], ["O", 0.8141, 0.707, 0.7172], ["O", 0.9909, 0.9167, 0.752], ["Zn", 0.0001, 0.5805, 0.5198], ["Zn", 0.3241, 0.4835, 0.726], ["Zn", 0.5746, 0.5875, 0.9331], ["Zn", 0.6892, 0.0861, 0.4868], ["Zn", 0.96, 0.7801, 0.5702], ["Zn", 0.416, 0.3719, 0.8142], ["O", 0.0697, 0.8658, 0.5996], ["O", 0.6708, 0.4601, 0.9571], ["O", 0.1019, 0.2844, 0.6634], ["Zn", 0.0519, 0.4117, 0.6922], ["O", 0.9408, 0.0737, 0.6392], ["O", 0.3286, 0.1387, 0.6644], ["Al", 0.5492, 0.8692, 0.6492], ["O", 0.9533, 0.0526, 0.554], ["O", 0.4102, 0.9884, 0.5276], ["Zn", 0.1369, 0.3467, 0.6134], ["Zn", 0.9906, 0.1016, 0.8547], ["O", 0.8312, 0.1967, 0.8454], ["O", 0.5515, 0.0635, 0.7572], ["O", 0.2518, 0.7369, 0.9023], ["O", 0.6204, 0.1707, 0.6458], ["Zn", 0.0357, 0.0259, 0.6006], ["Zn", 0.6309, 0.7724, 0.8689], ["O", 0.0968, 0.0426, 0.8153], ["O", 0.1708, 0.8618, 0.8441], ["O", 0.9396, 0.9696, 0.8759], ["O", 0.9436, 0.8665, 0.5229], ["Zn", 0.9617, 0.2309, 0.6422], ["Zn", 0.7868, 0.1672, 0.795], ["Zn", 0.8511, 0.9932, 0.7542], ["O", 0.9196, 0.483, 0.6725], ["Zn", 0.8379, 0.8403, 0.4867], ["O", 0.5262, 0.2637, 0.7143], ["Zn", 0.7571, 0.1165, 0.6663], ["O", 0.7771, 0.1867, 0.4613], ["O", 0.1506, 0.5049, 0.6019], ["O", 0.4168, 0.878, 0.7462], ["Zn", 0.691, 0.171, 0.8707], ["O", 0.9065, 0.5138, 0.5607], ["Zn", 0.1492, 0.6022, 0.737], ["O", 0.1993, 0.9003, 0.5289], ["O", 0.0468, 0.1048, 0.7067], ["O", 0.3907, 0.1497, 0.5788], ["O", 0.5174, 0.7649, 0.5171], ["O", 0.7409, 0.5614, 0.7872], ["O", 0.272, 0.0863, 0.9628], ["Zn", 0.1897, 0.7405, 0.5274], ["Al", 0.1157, 0.1663, 0.4818], ["O", 0.3129, 0.6616, 0.7309], ["Zn", 0.3306, 0.8986, 0.4929], ["O", 0.0385, 0.2217, 0.955], ["O", 0.93, 0.53, 0.4792], ["Zn", 0.0045, 0.5735, 0.5978], ["Zn", 0.9366, 0.2278, 0.7227], ["Zn", 0.5474, 0.9928, 0.8842], ["O", 0.2037, 0.724, 0.6485], ["O", 0.9147, 0.3475, 0.8954], ["O", 0.6658, 0.2595, 0.7801], ["Al", 0.3878, 0.3019, 0.572], ["O", 0.6265, 0.6269, 0.8848], ["O", 0.2416, 0.0099, 0.89], ["O", 0.2958, 0.5276, 0.945], ["Zn", 0.0663, 0.0783, 0.7623]]}, "definitions": "The barrier for holes is the channel's valence edge less the insulator's, and that for electrons is the insulator's conduction edge less the channel's. By our own rule, the glass's valence edge passes over one filled level for every 20 anions, which in oxides usually puts it 0.2 to 0.7 eV under the highest, and with nitrogen can put it further. Its conduction edge passes over up to as many empty levels that are spread over fewer than ten atoms.", "run_times": ["r²SCAN and HSE06 on the channel's crystal in our DFT code (8 atoms): 64 s on 16 vCPUs (AMD EPYC).", "melt, quench and vibrations of the glass with PET-MAD, 6 runs (147 atoms): 2,968 to 3,508 s each on 4 vCPUs (AMD EPYC, Intel Xeon).", "r²SCAN relaxation of the glass in our DFT code, 6 runs (147 atoms): 330 to 1,006 s each on 16 vCPUs (Intel Xeon).", "levels of the glass in our DFT code, once with HSE06 and twice with dielectric-dependent PBE0, 6 runs (147 atoms): 983 to 1,627 s each on 16 vCPUs (Intel Xeon).", "melt and quench of the insulator on the channel with PET-MAD, 10 runs (310 atoms): 1,059 to 1,862 s each on 16 vCPUs (AMD EPYC, Intel Xeon).", "r²SCAN relaxation of the stack in our DFT code, 10 runs (310 atoms): 411 to 1,276 s each on 16 vCPUs (AMD EPYC, Intel Xeon)."]}